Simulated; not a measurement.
{"material": "amorphous SiO₂/largely crystalline HfO₂ with an oxide layer of 75% Lu and 25% Dy", "family": "dipole layers between amorphous silica and largely crystalline hafnia", "design": {"dopant": "Dy", "codopant": "Lu", "share": 75}, "added_cations_1e14_per_cm2": {"Dy": 1.81, "Lu": 5.44}, "method": "Learned potentials made this structure. NEP89 quenched the two films, and PET-MAD relaxed them, and then, with every mass set to 25 u, melted the middle of the stack at 5000 K, held it at 3200 K for 4.5 ps, cooled it to 1400 K in 9 ps and then to 100 K, and relaxed it. r²SCAN in our DFT code at 500 eV (PAW, Γ point, dipole correction) then relaxed it for up to 12 steps, towards 0.12 eV/Å. Atoms tagged 0 stayed where the potentials put them, and those tagged 2 moved as one body. The undoped stacks' and crystalline oxides' values were calculated beforehand in our DFT code, with the same PAW files. A threshold shift is the vacuum step of a blank, which is the same stack with a layer of HfO₂, less this stack's. The learned potential is poor for open 4f shells, so it melted Y in place of Dy, and only the DFT relaxation tells the two apart. There Dy is trivalent, with its 4f electrons held in the core, so their levels are left out of the gap.", "check_against_measurements": "This method missed its check: for six elements, differences between mean shifts were 0.32 V off, where 0.25 was allowed and predicting no change gives 0.44. That supports a large change's direction, and not its size. The other quantities are unchecked. Measured with Dy alone, in other stacks: about −0.25 V from a 1 nm cap, of which an unknown share reached the interface (Van Elshocht et al., Journal of Vacuum Science and Technology B 27, 209, 2009). No measured shift was compared for Lu.", "limits": "There is no silicon channel, gate metal or fixed charge, and the layer was put at the interface by hand. The potentials have no explicit long-range electrostatics. PET-MAD's energies favour large dipoles more than r²SCAN's do, so it probably exaggerates differences between layers. The slab's free faces can set its gap. The melt's height is fixed by an assumed volume for each oxide, which the added thickness mostly repeats.", "note": "This is one small glass. Its step scatters from glass to glass by 0.6 to 1.2 V, depending on the layer, so only the mean of many is a prediction. A state's shares are as our DFT code divides it among the atoms, and another division would give other shares.", "caution": "Some of these results are doubtful; see the notes after them.", "zero_of_the_shifts": "The blank only adds HfO₂ to HfO₂, which should shift nothing, yet its vacuum step lies 0.26 ± 0.05 V from that of the stack with no layer, for an unknown cause. So the zero of these shifts is unsure by about that much, and those from the blank were mostly more negative than the measured ones.", "threshold_shift_of_all_cells_V": {"mean": -0.384, "standard_error": 0.072, "cells": 127, "mean_from_the_stack_with_no_layer": -0.117}, "r2SCAN": {"vacuum_step_hafnia_less_silica_eV": -1.417, "slab_gap_eV": 4.186, "highest_filled_state_shares": {"Si": 0.02, "O": 0.86, "Hf": 0.01, "Lu": 0.1, "Dy": 0.0}, "lowest_empty_state_shares": {"Si": 0.0, "O": 0.4, "Hf": 0.59, "Lu": 0.0, "Dy": 0.0}, "threshold_shift_V": -0.188, "largest_force_left_eV_per_angstrom": 0.4, "dopants": {"Dy": {"effective_coordination_number": 4.84, "oxygen_bond_angstrom": 2.247, "share_of_its_oxygens_on_Si": 0.5, "share_of_its_oxygens_on_Hf": 0.4}, "Lu": {"effective_coordination_number": 5.36, "oxygen_bond_angstrom": 2.238, "share_of_its_oxygens_on_Si": 0.6, "share_of_its_oxygens_on_Hf": 0.4}}, "Si_O_Si_bridges": 40, "oxygens_on_one_Si": 16, "O_O_bonds": 0}, "structure_from_the_learned_potentials": {"cell_angstrom": [10.5, 10.5, 29.0], "elements": "Si Si O O Si O O Si O Si Si Si O O O O Si Si O O O O Si O O O O O Si O Si O O O O O Si O Si O Si O O O O O O O O O Si O Si Si Si Si O Si O O O O O Si Si O O O O O O Si O Hf O Hf O O O O O O O O O Hf O Hf Hf O O O O O O Hf Hf O Hf Hf O O O O O O Hf Hf O Hf Hf Hf O O Hf O Hf O O Hf O Hf O O Hf Hf O Hf O O O O O O Hf O O O O Hf O Hf O O O O O Lu O O O Lu Lu Dy O O Dy O Lu O O O Lu Lu", "tags": "01100001000110100010110101011010010101101011100000010111000111101101010122212111112121121221121211112112222111212221222222221211222111221122111111111111111111111111", "positions_angstrom": [[4.136, 7.156, 6.423], [6.246, 8.753, 14.398], [1.243, 3.816, 16.4], [8.192, 3.64, 8.741], [0.783, 10.255, 6.075], [3.46, 0.611, 9.107], [5.888, 6.121, 8.642], [2.673, 3.941, 12.391], [10.328, 5.417, 8.02], [1.398, 2.364, 6.569], [1.23, 7.497, 5.994], [6.248, 8.32, 11.488], [9.483, 9.362, 11.479], [1.045, 3.868, 6.145], [3.515, 2.488, 10.546], [9.166, 0.664, 8.94], [3.33, 0.616, 7.5], [4.938, 7.411, 9.038], [3.266, 4.543, 13.808], [4.761, 0.127, 6.96], [7.703, 2.266, 13.463], [5.63, 4.176, 16.195], [5.347, 4.935, 7.62], [2.85, 0.063, 11.711], [4.253, 4.158, 8.529], [6.515, 9.874, 11.516], [7.31, 9.97, 7.176], [1.355, 6.511, 9.949], [9.188, 7.864, 11.043], [4.71, 5.647, 6.304], [7.903, 3.392, 10.328], [0.608, 2.029, 7.95], [0.932, 1.259, 5.44], [1.094, 1.274, 10.304], [3.703, 7.352, 7.982], [3.998, 4.606, 11.402], [5.804, 9.42, 7.244], [6.19, 3.245, 10.28], [7.793, 3.893, 13.301], [8.168, 1.87, 6.795], [10.324, 1.681, 9.412], [9.794, 10.191, 6.671], [7.715, 9.366, 14.089], [5.16, 9.924, 14.649], [1.367, 4.776, 11.895], [0.265, 6.257, 5.551], [1.03, 7.616, 7.624], [5.348, 8.243, 6.176], [2.071, 10.156, 7.093], [5.714, 8.797, 8.748], [7.937, 3.423, 7.168], [9.265, 2.403, 10.532], [8.584, 0.428, 7.418], [2.728, 1.047, 10.478], [4.572, 3.638, 10.13], [1.189, 6.37, 11.57], [6.418, 3.913, 6.991], [10.377, 4.962, 6.458], [2.784, 7.264, 5.566], [4.968, 7.522, 10.697], [2.309, 7.142, 12.415], [8.126, 4.234, 11.7], [1.401, 7.364, 16.514], [0.256, 6.779, 8.789], [3.987, 0.015, 15.603], [7.604, 7.462, 11.211], [2.973, 2.084, 6.87], [9.512, 7.554, 9.45], [0.846, 8.879, 5.224], [10.152, 6.828, 11.899], [8.918, 4.305, 6.213], [2.953, 7.881, 16.209], [3.537, 0.349, 23.712], [10.157, 7.347, 22.248], [6.023, 2.098, 21.948], [0.739, 3.715, 18.413], [6.021, 5.597, 21.956], [10.046, 0.869, 13.679], [7.014, 8.979, 17.94], [6.938, 2.313, 18.104], [4.562, 5.67, 18.252], [2.77, 9.409, 15.574], [0.772, 9.095, 21.956], [9.884, 3.865, 20.064], [0.769, 5.598, 21.962], [0.772, 7.398, 18.586], [4.58, 0.231, 17.079], [2.244, 2.098, 23.34], [3.384, 8.994, 19.6], [8.786, 3.846, 23.717], [8.746, 2.103, 21.753], [3.872, 8.133, 17.627], [4.283, 0.321, 19.96], [3.499, 2.104, 21.756], [4.104, 2.855, 17.858], [10.157, 3.847, 22.245], [3.395, 2.197, 19.595], [2.205, 7.353, 20.034], [8.406, 2.231, 19.622], [6.43, 0.443, 17.715], [6.022, 9.096, 21.953], [10.281, 0.143, 16.26], [9.907, 7.268, 20.109], [3.498, 9.095, 21.76], [3.535, 3.847, 23.715], [8.744, 5.596, 21.76], [2.243, 5.596, 23.345], [0.296, 0.337, 18.148], [4.785, 7.535, 20.04], [8.39, 9.073, 19.675], [2.243, 9.096, 23.344], [8.549, 5.607, 19.538], [8.786, 0.35, 23.707], [8.784, 7.347, 23.718], [7.492, 9.096, 23.341], [2.13, 3.77, 19.952], [10.16, 0.348, 22.24], [6.344, 3.846, 23.766], [3.494, 5.596, 21.758], [7.494, 2.098, 23.337], [3.534, 7.346, 23.713], [4.91, 0.348, 22.242], [6.347, 0.349, 23.766], [1.094, 3.846, 23.772], [3.208, 5.518, 19.713], [7.492, 5.596, 23.343], [7.642, 0.516, 16.214], [5.808, 4.008, 18.204], [1.097, 0.348, 23.766], [1.094, 7.349, 23.776], [6.344, 7.348, 23.769], [1.711, 1.731, 18.53], [1.667, 9.372, 18.624], [7.367, 0.36, 19.622], [4.906, 3.847, 22.241], [8.746, 9.093, 21.758], [4.68, 3.831, 20.121], [9.677, 2.231, 18.009], [0.772, 2.099, 21.953], [4.907, 7.345, 22.242], [9.866, 0.322, 20.02], [5.855, 7.28, 18.278], [7.354, 7.296, 19.788], [8.886, 4.208, 14.637], [9.856, 5.498, 17.903], [2.147, 2.501, 12.771], [9.672, 8.87, 18.116], [8.283, 0.252, 12.458], [6.583, 4.917, 13.641], [3.691, 6.923, 15.174], [3.306, 1.355, 15.029], [7.183, 5.661, 15.522], [9.106, 1.831, 15.269], [3.507, 3.469, 15.759], [9.017, 6.951, 15.608], [7.116, 5.73, 17.821], [1.694, 0.588, 13.439], [5.745, 7.892, 13.065], [4.095, 6.413, 13.128], [6.383, 7.725, 15.665], [1.727, 5.583, 18.376], [7.359, 4.014, 19.776], [0.071, 5.617, 15.796], [8.706, 9.008, 16.081]]}, "structure_after_r2SCAN": {"cell_angstrom": [10.5, 10.5, 29.0], "elements": "Si Si O O Si O O Si O Si Si Si O O O O Si Si O O O O Si O O O O O Si O Si O O O O O Si O Si O Si O O O O O O O O O Si O Si Si Si Si O Si O O O O O Si Si O O O O O O Si O Hf O Hf O O O O O O O O O Hf O Hf Hf O O O O O O Hf Hf O Hf Hf O O O O O O Hf Hf O Hf Hf Hf O O Hf O Hf O O Hf O Hf O O Hf Hf O Hf O O O O O O Hf O O O O Hf O Hf O O O O O Lu O O O Lu Lu Dy O O Dy O Lu O O O Lu Lu", "tags": "01100001000110100010110101011010010101101011100000010111000111101101010122212111112121121221121211112112222111212221222222221211222111221122111111111111111111111111", "positions_angstrom": [[4.136, 7.156, 6.423], [6.348, 9.282, 14.192], [1.626, 4.61, 15.834], [8.192, 3.64, 8.741], [0.783, 10.255, 6.075], [3.46, 0.611, 9.107], [5.888, 6.121, 8.642], [2.618, 4.213, 12.327], [10.328, 5.417, 8.02], [1.398, 2.364, 6.569], [1.23, 7.497, 5.994], [6.286, 8.619, 11.349], [9.49, 9.677, 11.206], [1.045, 3.868, 6.145], [3.738, 2.414, 10.596], [9.166, 0.664, 8.94], [3.33, 0.616, 7.5], [4.938, 7.411, 9.038], [3.56, 4.747, 13.536], [4.761, 0.127, 6.96], [7.816, 2.788, 13.213], [5.916, 4.786, 15.686], [5.347, 4.935, 7.62], [2.826, 0.198, 11.798], [4.253, 4.158, 8.529], [6.519, 10.167, 11.185], [7.31, 9.97, 7.176], [1.323, 6.458, 9.951], [9.221, 8.134, 10.952], [4.71, 5.647, 6.304], [7.918, 3.518, 10.3], [0.608, 2.029, 7.95], [0.932, 1.259, 5.44], [1.131, 1.395, 10.298], [3.703, 7.352, 7.982], [3.761, 4.75, 11.122], [5.804, 9.42, 7.244], [6.215, 3.429, 10.361], [7.906, 4.406, 12.97], [8.168, 1.87, 6.795], [10.333, 1.684, 9.409], [9.794, 10.191, 6.671], [7.794, 9.752, 13.723], [5.489, 10.616, 14.488], [1.274, 5.147, 12.219], [0.265, 6.257, 5.551], [1.03, 7.616, 7.624], [5.348, 8.243, 6.176], [2.071, 10.156, 7.093], [5.714, 8.797, 8.748], [7.937, 3.423, 7.168], [9.184, 2.377, 10.565], [8.584, 0.428, 7.418], [2.775, 1.096, 10.502], [4.567, 3.682, 10.114], [1.22, 6.65, 11.564], [6.418, 3.913, 6.991], [10.377, 4.962, 6.458], [2.784, 7.264, 5.566], [5.032, 7.603, 10.692], [2.456, 7.421, 12.192], [8.346, 4.61, 11.386], [1.431, 8.109, 15.849], [0.256, 6.779, 8.789], [4.164, 0.496, 15.358], [7.645, 7.747, 11.183], [2.973, 2.084, 6.87], [9.536, 7.615, 9.417], [0.846, 8.879, 5.224], [10.236, 7.247, 11.92], [8.918, 4.305, 6.213], [3.069, 8.324, 15.634], [3.83, 1.1, 23.056], [10.45, 8.098, 21.592], [6.316, 2.848, 21.292], [1.082, 4.548, 17.792], [6.313, 6.348, 21.299], [9.892, 0.933, 13.537], [6.913, 9.811, 17.687], [7.561, 3.093, 17.265], [4.9, 6.232, 17.61], [3.048, 9.85, 14.947], [1.064, 9.846, 21.3], [10.247, 4.589, 19.438], [1.062, 6.349, 21.305], [1.062, 8.239, 17.992], [4.618, 0.459, 16.909], [2.537, 2.849, 22.684], [3.775, 9.769, 18.864], [9.078, 4.597, 23.061], [9.039, 2.854, 21.096], [3.881, 8.514, 17.064], [4.654, 1.066, 19.446], [3.792, 2.855, 21.1], [4.961, 2.996, 17.366], [10.449, 4.598, 21.589], [3.792, 2.918, 19.018], [2.49, 8.196, 19.436], [8.824, 2.95, 18.944], [6.558, 1.28, 17.252], [6.314, 9.847, 21.297], [11.018, 0.959, 15.649], [10.183, 8.022, 19.433], [3.79, 9.846, 21.103], [3.828, 4.598, 23.058], [9.036, 6.347, 21.104], [2.536, 6.347, 22.689], [0.703, 1.156, 17.58], [5.033, 8.191, 19.379], [8.576, 9.829, 18.997], [2.535, 9.846, 22.687], [8.87, 6.322, 18.898], [9.078, 1.101, 23.051], [9.077, 8.098, 23.062], [7.784, 9.846, 22.685], [2.564, 4.576, 19.2], [10.452, 1.098, 21.584], [6.637, 4.597, 23.11], [3.787, 6.347, 21.102], [7.786, 2.849, 22.681], [3.827, 8.097, 23.057], [5.202, 1.099, 21.586], [6.639, 1.1, 23.11], [1.387, 4.596, 23.116], [3.534, 6.411, 19.045], [7.784, 6.347, 22.687], [8.032, 0.959, 15.896], [6.246, 4.633, 17.691], [1.389, 1.099, 23.11], [1.387, 8.1, 23.12], [6.636, 8.098, 23.113], [2.168, 2.516, 17.866], [1.975, 10.164, 18.044], [7.627, 1.234, 19.013], [5.199, 4.598, 21.585], [9.038, 9.844, 21.102], [5.042, 4.532, 19.474], [10.12, 2.976, 17.309], [1.064, 2.85, 21.297], [5.199, 8.096, 21.586], [10.147, 1.141, 19.379], [6.15, 7.918, 17.601], [7.671, 7.976, 19.114], [8.996, 4.795, 14.24], [10.132, 6.121, 17.257], [2.025, 2.785, 12.617], [9.881, 9.712, 17.434], [8.295, 0.651, 12.067], [6.685, 5.455, 13.164], [3.727, 7.202, 14.738], [3.511, 1.872, 14.867], [7.39, 6.31, 15.013], [9.217, 2.459, 14.992], [3.825, 3.99, 15.497], [9.197, 7.644, 15.017], [7.459, 6.357, 17.24], [1.701, 0.925, 13.503], [5.742, 8.375, 12.938], [4.322, 6.643, 12.766], [6.362, 8.244, 15.456], [2.0, 6.447, 17.772], [7.722, 4.678, 19.207], [0.256, 6.285, 15.125], [9.42, 9.816, 15.177]]}, "notes_on_the_results": {"known_limit": "Where our DFT code holds a lanthanide's 4f shell in the core, it uses pslibrary's PAW files with an added f projector. That projector was set by agreement with VASP, so a repeat in VASP isn't wholly independent. "}, "run_times": ["melt and quench of 2 cells with the learned potential PET-MAD, 64 runs (164 atoms): 2,667 to 5,602 s each on 4 vCPUs (AMD EPYC, Intel Xeon).", "r²SCAN relaxation in our DFT code, 127 runs (164 atoms): 112 to 2,844 s each on 16 vCPUs (AMD EPYC, Intel Xeon).", "HSE06 single point in our DFT code, 4 runs (164 atoms): 563 to 2,771 s each on 16 vCPUs (AMD EPYC, Intel Xeon)."]}